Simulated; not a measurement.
{"formula": "Sc4C2AsS", "space_group": "P-6m2", "property": "Bader charges", "method": {"name": "r²SCAN, with Bader's analysis of the density", "program": "our DFT code", "known_error": "In our tests on over 100 crystals, our DFT code's and VASP's mean charges of an element differed by 0.01 e in the median, and by about 0.3 e at most, in perchlorates, where our DFT code's match a calculation with all the electrons."}, "notes": ["Sites are numbered by element in the order of the structure's list, and are given only where an element's atoms differ by 0.05 e or more.", "A Bader charge is not an oxidation state: in a salt it's usually smaller, and in an alloy it also counts how the atoms share the space.", "Our own script averages the atoms' charges, and gives any maximum of the density on a bond between two like atoms of a non-metal or metalloid to those atoms.", "Electrons between the atoms, as in an electride, count as an atom's unless the density has a maximum there."], "structure": {"cell": {"a": 3.419, "c": 12.506}, "sites": [["Sc", "2g", 0, 0, 0.3589], ["Sc", "2h", "1/3", "2/3", 0.163], ["C", "2i", "2/3", "1/3", 0.2604], ["As", "1a", 0, 0, 0], ["S", "1d", "1/3", "2/3", 0.5]], "relaxed_in": "r²SCAN", "starting_structure": "a calculated one from the Open Quantum Materials Database"}, "values": {"mean_charges_e": {"Sc": 1.74, "C": -2.17, "As": -1.23, "S": -1.38}, "charges_of_unlike_sites_e": {"Sc1": 1.77, "Sc2": 1.7}, "mean_basin_volumes_Å3": {"Sc": 10.0, "C": 18.1, "As": 27.3, "S": 23.3}}, "ground_state": {"method": "r²SCAN", "program": "our DFT code", "energy_above_hull_meV_per_atom": 64, "magnetic_order": "none"}, "run_times": {"this_property": ["Our DFT code, r²SCAN single point with Bader charges (8 atoms, 900 k-points): 21 s on 4 vCPUs (AMD EPYC)."]}}